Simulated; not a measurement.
{"formula": "Ni3Sn", "space_group": "Pmmn", "property": "Mössbauer parameters", "of": {"nucleus": "119Sn"}, "method": {"name": "r²SCAN", "program": "dft", "known_error": "In our tests its isomer shifts missed 27 measured ones by 0.12 mm/s on average, and its splittings were typically a quarter off, and too large for tin(II)."}, "notes": ["The parameters are for atoms at rest. The splitting has the sign of eQVzz, for the excited nucleus's tabulated quadrupole moment Q of −132 mb (Stone, IAEA, INDC(NDS)-0833, 2021).", "The isomer shift is against CaSnO₃ or SnO₂, from the density at the nucleus by a straight line that is fitted to measured shifts. How well it ranks similar crystals hasn't been tested.", "Spin–orbit coupling is left out, which can move the gradients at and beside Sn. In our tests it moved some heavy elements' by next to nothing, and Bi's in Bi₂Se₃ by over half.", "The remaining notes are on the crystal's structure and ground state.", "A real form can lie above another if it is made at high pressure or temperature. DFT can also misrank two forms, as r²SCAN puts rutile above anatase, and hcp Co above bcc."], "caution": "The crystal's structure or ground state is in some doubt; see the notes after the results.", "values": {"sites": {"Sn": {"isomer_shift_mm_per_s": 1.26, "quadrupole_splitting_mm_per_s": 0.14, "Vzz_1e21_V_per_m2": -1.71, "asymmetry": 0.32, "Vzz_axis": "along c"}}}, "structure": {"origin_choice": 2, "cell": {"a": 4.226, "b": 5.278, "c": 4.495}, "sites": [["Ni", "2a", 0.25, 0.25, 0.1957], ["Ni", "4e", 0.25, 0.5022, 0.6688], ["Sn", "2b", 0.25, 0.75, 0.1705]], "relaxed_in": "r²SCAN", "starting_structure": "a calculated one from the Materials Project"}, "ground_state": {"method": "r²SCAN", "program": "dft", "energy_above_hull_meV_per_atom": 14, "magnetic_order": "none"}, "notes_on_the_results": {"notes": ["By Löwdin's projections, Sn's valence shell holds 1.41 s and 3.18 p electrons, of which the p orbital along the axis of Vzz holds 1.08 electrons, and the two across it 1.05 each on average. These counts move charge from anions to cations, so they compare only between sites with like neighbours, and to about 0.03 electron. So small an imbalance says little about the gradient. In a few test crystals an s electron was worth about +3.6 mm/s of shift, and a p electron −0.4.", "The remaining notes are on the crystal's structure and ground state.", "Another structure of this formula, a measured one (COD 9014799) in space group Pm-3m, lies 9 meV per atom below the crystal."]}, "run_times": {"this_property": ["r²SCAN single point with electric field gradients, 2 runs (8 atoms): 20 s (1,872 k-points) and 29 s (3,960 k-points) on 16 vCPUs (AMD EPYC).", "r²SCAN single point (8 atoms, 882 k-points): 20 s on 4 vCPUs (AMD EPYC).", "Together these used 14 vCPU-minutes."]}}